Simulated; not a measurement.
{"formula": "ZnSiO3", "space_group": "R-3", "property": "barrier to an ion's migration", "of": {"ion": "Zn", "charge": 2, "mechanism": "interstitial", "path": "the easiest"}, "method": {"name": "HSE06 in a supercell, on paths from nudged elastic bands in the learned potential PET-MAD", "program": "The DFT code, with UPET 0.3.1 and ASE 3.30 for the paths", "known_error": "In our tests on 21 barriers of charged defects in insulators, nearly all of them vacancies, HSE06 missed the measured one by 0.16 eV on average and was too low in 17, where r²SCAN missed by 0.13 eV."}, "notes": ["The barrier is the least energy, above the lowest form of one isolated interstitial, at which the hops that were found join into an endless path. The energy to make the interstitial, its binding to other defects, and zero-point motion are left out.", "The supercell has 80 atoms and repeats every 9.5 Å, with the crystal's lattice held. The interstitial is made by adding Zn²⁺, against a uniform background charge, so no polaron goes with it. The lattice is r²SCAN's, and HSE06's own could give another barrier. The potential has no notion of charge, so its own energies may be those of another charge.", "The potential's own figures and the hops' lengths come from structures that the learned potential PET-MAD relaxed and DFT didn't. The potential was trained on r²SCAN, and has no notion of charge.", "HSE06 samples the supercell's whole zone with one special k-point.", "The limiting hop is that of DFT's path, and needn't be the one that sets the potential's own barrier.", "The search follows a limited number of forms and hops, and can miss a lower path.", "Fixed settings of the search for hops, unless a run says otherwise: BFGS relaxes the defect's forms to 0.015 eV/Å or for 150 steps, whichever comes first. Each hop is first relaxed halfway along, in up to 5 of the roomiest ways past the atoms in between. Only hops that may bear on a barrier, and a few more, get a band, by one of those ways. Another way gets one only if its middle lies below that band's top, so a lower way can be missed. A band starts with 5 to 9 images between its ends, and has springs of 1 eV/Å² and the improved tangent. FIRE moves it to 0.3 eV/Å or for 25 steps, and then, with its top image climbing and looser limits for the others, to 0.04 eV/Å or for 80 steps. A band that passes a resting place is split there. A top image that hasn't settled is then moved on its own, by BFGS. A hop is given up if its ends relax to other places, if over 0.12 eV/Å is left on its top image, or if an atom jumps over 2.2 Å between images. In a larger cell BFGS relaxes each form and saddle to 0.01 eV/Å or for 110 steps, with a saddle kept from moving along its unstable mode, or along its band if none is found. It counts as lost there if its fastest atom's distance to one of its 4 nearest neighbours changes by over 0.3 Å. Any band still running 120 minutes into the search is stopped, and so is any relaxation at 180 minutes.", "Fixed settings of the denser bands in PET-MAD: up to 12 hops that still have no saddle, and may decide the easiest path or the barrier that was asked for, get such bands from two starts, and keep the lower. Those have 7 to 35 images between their ends, whatever number the run has set, and springs of 5 eV/Å². FIRE moves them whole for up to 250 steps, and only then do their top images climb, by BFGS. They are given up 220 minutes into the search, and in this potential the search's other two limits on time are 180 minutes longer than usual.", "Fixed settings of DFT's correction of a hop: it takes up to 10 quasi-Newton steps, which start from the potential's force constants and move no atom over 0.2 Å. They end once the next is predicted to change the energy by under 0.02 eV, or 0.06 after the last that is allowed, and that change is added. A saddle whose first forces reach 0.15 eV/Å (rms) is also tested by a step off it, if any step is left. HSE06 takes its own such steps after the semilocal functional's, from that one's geometry and force constants wherever it has settled the cell.", "The remaining notes are on the crystal's structure and ground state.", "The gap in r²SCAN is typically 20 to 30% too narrow, by our tests."], "caution": "Some of these results are doubtful; see the notes after them.", "structure": {"cell": {"a": 4.748, "c": 13.774}, "sites": [["Zn", "6c", 0, 0, 0.132], ["Si", "6c", 0, 0, 0.3397], ["O", "18f", 0.0091, 0.3816, 0.9281]], "relaxed_in": "r²SCAN", "starting_structure": "a calculated one from the Open Quantum Materials Database"}, "values": {"barrier_eV": 1.93, "path_crosses_the_crystal": "in all three directions", "hops_calculated_in_DFT": [{"between": "two like interstitial sites", "length_Å": 5.35, "direction": "along ⟨−1 1 1⟩", "saddle_above_the_lowest_form_eV": 1.93}, {"between": "two like interstitial sites", "length_Å": 4.75, "direction": "along a", "saddle_above_the_lowest_form_eV": 1.99}, {"between": "two like interstitial sites", "atoms_move_by_Å": [2.78, 2.78], "saddle_above_the_lowest_form_eV": 2.0}, {"between": "two like interstitial sites", "atoms_move_in_step": false, "atoms_move_by_Å": [4.94, 2.78], "saddle_above_the_lowest_form_eV": 2.05}, {"between": "two like interstitial sites", "atoms_move_in_step": false, "atoms_move_by_Å": [4.94, 2.78], "saddle_above_the_lowest_form_eV": 2.07}, {"between": "two like interstitial sites", "atoms_move_in_step": false, "atoms_move_by_Å": [5.07, 2.78], "saddle_above_the_lowest_form_eV": 2.08}, {"between": "two like interstitial sites", "atoms_move_in_step": false, "atoms_move_by_Å": [4.94, 2.78], "saddle_above_the_lowest_form_eV": 2.1}], "neighbours_of_the_moving_ion": {"at_the_limiting_saddle": "4 O at 1.83 to 1.99 Å, 1 more O at 2.66 Å and 4 Si at 2.67 to 3.11 Å", "nearest_other_atom_there": "Zn at 2.48 Å", "nearest_O_there_had_they_not_moved": "1.60 to 2.09 Å"}, "by_the_learned_potential_alone": {"barrier_without_size_correction_eV": 1.84, "energies_along_the_limiting_hop_without_size_correction_eV": [0.0, 0.12, 0.66, 1.3, 1.74, 1.89, 1.85, 1.58, 1.02, 0.33, 0.0, 0.28, 0.84, 1.38, 1.78, 1.75, 1.48, 1.09, 1.0, 1.14, 1.57, 1.81, 1.77, 1.31, 0.75, 0.21, 0.0, 0.39, 1.09, 1.63, 1.86, 1.89, 1.71, 1.29, 0.67, 0.13, 0.0], "limiting_hop_bows_by_Å": 2.5}}, "ground_state": {"method": "r²SCAN", "program": "dft", "energy_above_hull_meV_per_atom": 115, "magnetic_order": "none"}, "notes_on_the_results": {"notes": ["In the semilocal functional, the barrier in all three directions came out 0.06 eV below that of the easiest path, which can't be so. The two calculations each had a search of their own, and differ in their size corrections or in the hops that they took to DFT, so both are that unsure. HSE06's barrier rests on the search for the easiest path, and may be as unsure.", "As the potential relaxes it in this supercell, without DFT, the interstitial is at (0.33, 0.67, 0.17), with 6 O at 2.03 Å and 2 Si at 2.46 Å.", "As the potential relaxes it, the path of the 1.93 eV hop bows 2.5 Å, so there may be other ways between its ends, which weren't followed.", "The barrier isn't corrected for the strain between the defect and its periodic copies, which is often worth 0.1 eV. The potential's correction, from a cell of 320 atoms (14.3 Å), wasn't applied, since not every form and saddle could be followed into that cell. By a sum over point charges, the charge's interaction with its copies makes the barrier too high by about 1.6 eV divided by the static permittivity, which wasn't calculated.", "In the potential, and before any correction for the cell's size, the limiting hop has a resting place on the way, 1.89 eV below the saddle.", "For comparison, r²SCAN by the DFT code puts the limiting saddle 1.91 eV above the same form of the interstitial, in the same supercell, where HSE06 has 1.93. r²SCAN's forces were already small for the interstitial, which it left as the potential had relaxed it.", "On the interstitial as the potential had relaxed it, HSE06 found forces of 0.12 eV/Å (rms), and took 1 step, which moved atoms by up to 0.02 Å. On the saddle as r²SCAN had relaxed it, HSE06 found forces of 0.12 eV/Å (rms), and took 7 steps, which moved atoms by up to 0.53 Å.", "Of 8 candidate hops, the potential has a finished band for 7. Those with no finished band include one in which 2 atoms move, by 5.50 and 5.07 Å, whose roughly relaxed middle lies at 3.22 eV.", "In the supercell the potential has 1.84 eV for the saddle that limits its own easiest path, and on the same structures, with no atom moved, a second potential, PET-OMat, has 1.93 eV.", "The remaining notes are on the crystal's structure and ground state.", "Another structure of this formula, a measured one (COD 2106565) in space group C2/c, lies 88 meV per atom below the crystal."]}, "run_times": {"this_property": ["HSE06 single point, 23 runs: from 6 s (10 atoms, 50 k-points) to 31 s (81 atoms, 1 k-point, charged cell) on 16 vCPUs, summing to 10 min.", "r²SCAN single point, 21 runs: from 4 s (10 atoms, 50 k-points) to 17 s (81 atoms, 1 k-point, charged cell) on 4 vCPUs (AMD EPYC), summing to 4.9 min.", "The learned potential PET-MAD, relaxations and nudged elastic bands for an interstitial's hops, then single points of the smaller cell in PET-OMat (81 atoms, at least 7 paths, minima and saddles relaxed again with 321 atoms): 3.8 h on 16 vCPUs (AMD EPYC).", "The learned potential PET-MAD, finite-difference Hessian to precondition DFT's steps, 8 runs (81 atoms): 59 s to 1.7 min each on 4 vCPUs, summing to 10 min.", "Together these used 65 vCPU-hours."]}}